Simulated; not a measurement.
{"formula": "ZnMnSnO4", "space_group": "P4_122", "property": "altermagnetism and spin splitting", "method": {"name": "r²SCAN+U (U = 1.7 eV on Mn)", "program": "dft", "known_error": "Its classing of a given order agreed with a second analysis for all 137 antiferromagnets in our tests, so it is as sure as the calculated order and structure."}, "notes": ["The values leave out spin–orbit coupling.", "The remaining notes are on the crystal's structure and ground state.", "In our tests on oxides of divalent Mn or Ni, the gap in r²SCAN with a U was mostly too narrow, by up to 1.8 eV.", "r²SCAN+U can choose the wrong magnetic order, or give one to a crystal that really has none."], "caution": "The crystal's structure or ground state is in some doubt; see the notes after the results.", "structure": {"cell": {"a": 6.223, "c": 8.7}, "sites": [["Zn", "4c", 0.2573, 0.2573, 0.375], ["Mn", "4a", 0, 0.2263, 0], ["Sn", "4b", 0.5, 0.2362, 0], ["O", "8d", 0.0098, 0.2628, 0.7494], ["O", "8d", 0.262, 0.4779, 0.9884]], "relaxed_in": "r²SCAN+U (U = 1.7 eV on Mn)", "starting_structure": "a calculated one from the Open Quantum Materials Database"}, "values": {"is_altermagnet": false, "largest_spin_moment_within_a_sphere_μB": 4.18, "best_other_order_less_best_altermagnet_meV_per_magnetic_atom": -2.0}, "ground_state": {"method": "r²SCAN+U", "program": "dft", "energy_above_hull_meV_per_atom": 11, "magnetic_order": "antiferromagnetic"}, "notes_on_the_results": {"notes": ["In the calculated order, spins are opposed in all of the Mn–Mn pairs at 2.95 Å. The real crystal's pattern can be another.", "It isn't an altermagnet, since a translation takes one spin's atoms to the other's, which makes the two spins' bands the same at every k-point. Of the orders that were searched, the best altermagnet lies 2 meV per Mn higher. That compares the best order of each sort on the structure and k-points of the search's rougher runs, and so leaves out what each gains by relaxing.", "The remaining notes are on the crystal's structure and ground state.", "The crystal lies 11 meV per atom above another structure of this formula, one from OQMD in space group P4_122 too but with its atoms arranged differently."]}}